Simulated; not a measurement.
{"series": "on α-cristobalite SiO₂(101) with 4.9 single silanols per nm²: BL₃ binds at O–H and loses L as HL", "what_changes": "the ligand L", "about": "These values are gathered from the members' own records, and the series may have further members that aren't given here. A pair of members is compared in the methods that have both. The methods disagree on it if two put it in opposite orders, each by more than any stated margin, and it's otherwise too close to tell if one is within that margin. Signs are counted likewise. A percentage is null where the mean size is within the margin. Agreement between methods doesn't show that they're right.", "quantities": [{"quantity": "the barrier from the lowest earlier minimum on the surface to the saddle, in eV", "methods_and_checks": [{"for": ["Br", "Cl"], "about": "Plane-wave PAW DFT on slabs in the DFT code, with no zero-point terms. A learned potential proposed the structures, r²SCAN+rVV10 converged them, and any other method is a single point on those. This sort of step missed our check against measurements. Against 4 measured apparent activation energies, of silanes with silica's OH and of water with Al–CH₃, with zero-point terms added, r²SCAN+rVV10 was off by 0.27 eV on average (31% of their mean size), and too low in 2. On the same structures the error was 0.26 eV (30%) in HSE06-D3(BJ), 0.28 eV (33%) in rev-vdW-DF2, 0.48 eV (56%) in RPBE. Of 5 differences over 0.3 eV between those cases, r²SCAN+rVV10 had the right sign in 3, and was off by 0.45 eV (55%) on average. One reference was measured in supercritical CO₂, and one is our slope through two measured rates. No barrier of a metal precursor, or on a nitride, was checked. As a rough test of energies, one molecule's ligand exchanges in r²SCAN+rVV10 released this share of a whole cycle's measured heat, which includes the film's condensation: 72% for Al₂O₃. RPBE has no dispersion term, so can put a state that dispersion binds, as it does a large adsorbed molecule, far too high. The methods' agreement is therefore also counted without it. A value “on a cluster” is a hybrid's on the slab, corrected to the named method on a cluster that is cut from it, and so isn't independent of that hybrid's."}, {"for": ["OEt"], "about": "Plane-wave PAW DFT on slabs in the DFT code, with no zero-point terms. A learned potential proposed the structures, r²SCAN+rVV10 converged them, and any other method is a single point on those. This sort of step missed our check against measurements. Against 4 measured apparent activation energies, of silanes with silica's OH and of water with Al–CH₃, with zero-point terms added, r²SCAN+rVV10 was off by 0.27 eV on average (31% of their mean size), and too low in 2. On the same structures the error was 0.26 eV (30%) in HSE06-D3(BJ), 0.28 eV (33%) in rev-vdW-DF2, 0.48 eV (56%) in RPBE. Of 5 differences over 0.3 eV between those cases, r²SCAN+rVV10 had the right sign in 3, and was off by 0.45 eV (55%) on average. One reference was measured in supercritical CO₂, and one is our slope through two measured rates. No barrier of a metal precursor, or on a nitride, was checked. As a rough test of energies, one molecule's ligand exchanges in r²SCAN+rVV10 released this share of a whole cycle's measured heat, which includes the film's condensation: 72% for Al₂O₃. RPBE has no dispersion term, so can put a state that dispersion binds, as it does a large adsorbed molecule, far too high. The methods' agreement is therefore also counted without it."}], "members": [{"member": "Br", "r²SCAN+rVV10": 0.32, "CCSD(T) on a cluster": 0.4, "HSE06-D3(BJ)": 0.36, "rev-vdW-DF2": 0.29, "RPBE": 0.52, "ωB97M-V": 0.39}, {"member": "Cl", "note": "Its own record lists a doubt.", "r²SCAN+rVV10": 0.35, "CCSD(T) on a cluster": 0.41, "HSE06-D3(BJ)": 0.39, "rev-vdW-DF2": 0.35, "RPBE": 0.55, "ωB97M-V": 0.38}, {"member": "OEt", "note": "Its own record lists a doubt.", "r²SCAN+rVV10": 0.99, "HSE06-D3(BJ)": 1.1, "rev-vdW-DF2": 0.95, "RPBE": 1.42, "ωB97M-V": 1.15}], "agreement": {"margin": 0.03, "all methods but CCSD(T) on a cluster and RPBE": {"on_each_member's_sign": {"agree": 3, "disagree": 0}, "on_each_pair's_order": {"agree": 2, "disagree": 0, "too_close_to_tell": 1}}, "all methods": {"on_each_member's_sign": {"agree": 3, "disagree": 0}, "on_each_pair's_order": {"agree": 2, "disagree": 0, "too_close_to_tell": 1}}, "HSE06-D3(BJ) against r²SCAN+rVV10": {"on_each_member's_sign": {"agree": 3, "disagree": 0}, "on_each_pair's_order": {"agree": 2, "disagree": 0, "too_close_to_tell": 1}, "mean_difference": 0.0633, "mean_absolute_difference_as_percent_of_the_mean_size": 11.4, "mean_absolute_difference_in_changes_between_members_as_percent_of_their_mean_size": 10.4}, "rev-vdW-DF2 against r²SCAN+rVV10": {"on_each_member's_sign": {"agree": 3, "disagree": 0}, "on_each_pair's_order": {"agree": 2, "disagree": 0, "too_close_to_tell": 1}, "mean_difference": -0.0233, "mean_absolute_difference_as_percent_of_the_mean_size": 4.2, "mean_absolute_difference_in_changes_between_members_as_percent_of_their_mean_size": 6.0}, "ωB97M-V against r²SCAN+rVV10": {"on_each_member's_sign": {"agree": 3, "disagree": 0}, "on_each_pair's_order": {"agree": 2, "disagree": 0, "too_close_to_tell": 1}, "mean_difference": 0.0867, "mean_absolute_difference_as_percent_of_the_mean_size": 15.7, "mean_absolute_difference_in_changes_between_members_as_percent_of_their_mean_size": 19.4}, "RPBE against r²SCAN+rVV10": {"on_each_member's_sign": {"agree": 3, "disagree": 0}, "on_each_pair's_order": {"agree": 2, "disagree": 0, "too_close_to_tell": 1}, "mean_difference": 0.277, "mean_absolute_difference_as_percent_of_the_mean_size": 50.0, "mean_absolute_difference_in_changes_between_members_as_percent_of_their_mean_size": 34.3}, "CCSD(T) on a cluster against r²SCAN+rVV10": {"on_each_member's_sign": {"agree": 2, "disagree": 0}, "on_each_pair's_order": {"agree": 0, "disagree": 0, "too_close_to_tell": 1}, "mean_difference": 0.07, "mean_absolute_difference_as_percent_of_the_mean_size": 20.9, "mean_absolute_difference_in_changes_between_members_as_percent_of_their_mean_size": null}}}, {"quantity": "the largest rise on the whole way from the reactants to the products, any desorption included, in eV", "methods_and_checks": [{"for": ["Br", "Cl"], "about": "Plane-wave PAW DFT on slabs in the DFT code, with no zero-point terms. A learned potential proposed the structures, r²SCAN+rVV10 converged them, and any other method is a single point on those. This sort of step missed our check against measurements. Against 4 measured apparent activation energies, of silanes with silica's OH and of water with Al–CH₃, with zero-point terms added, r²SCAN+rVV10 was off by 0.27 eV on average (31% of their mean size), and too low in 2. On the same structures the error was 0.26 eV (30%) in HSE06-D3(BJ), 0.28 eV (33%) in rev-vdW-DF2, 0.48 eV (56%) in RPBE. Of 5 differences over 0.3 eV between those cases, r²SCAN+rVV10 had the right sign in 3, and was off by 0.45 eV (55%) on average. One reference was measured in supercritical CO₂, and one is our slope through two measured rates. No barrier of a metal precursor, or on a nitride, was checked. As a rough test of energies, one molecule's ligand exchanges in r²SCAN+rVV10 released this share of a whole cycle's measured heat, which includes the film's condensation: 72% for Al₂O₃. RPBE has no dispersion term, so can put a state that dispersion binds, as it does a large adsorbed molecule, far too high. The methods' agreement is therefore also counted without it. A value “on a cluster” is a hybrid's on the slab, corrected to the named method on a cluster that is cut from it, and so isn't independent of that hybrid's."}, {"for": ["OEt"], "about": "Plane-wave PAW DFT on slabs in the DFT code, with no zero-point terms. A learned potential proposed the structures, r²SCAN+rVV10 converged them, and any other method is a single point on those. This sort of step missed our check against measurements. Against 4 measured apparent activation energies, of silanes with silica's OH and of water with Al–CH₃, with zero-point terms added, r²SCAN+rVV10 was off by 0.27 eV on average (31% of their mean size), and too low in 2. On the same structures the error was 0.26 eV (30%) in HSE06-D3(BJ), 0.28 eV (33%) in rev-vdW-DF2, 0.48 eV (56%) in RPBE. Of 5 differences over 0.3 eV between those cases, r²SCAN+rVV10 had the right sign in 3, and was off by 0.45 eV (55%) on average. One reference was measured in supercritical CO₂, and one is our slope through two measured rates. No barrier of a metal precursor, or on a nitride, was checked. As a rough test of energies, one molecule's ligand exchanges in r²SCAN+rVV10 released this share of a whole cycle's measured heat, which includes the film's condensation: 72% for Al₂O₃. RPBE has no dispersion term, so can put a state that dispersion binds, as it does a large adsorbed molecule, far too high. The methods' agreement is therefore also counted without it."}], "members": [{"member": "Br", "r²SCAN+rVV10": 0.42, "CCSD(T) on a cluster": 0.4, "HSE06-D3(BJ)": 0.45, "rev-vdW-DF2": 0.38, "RPBE": 0.67, "ωB97M-V": 0.39}, {"member": "Cl", "note": "Its own record lists a doubt.", "r²SCAN+rVV10": 0.45, "CCSD(T) on a cluster": 0.41, "HSE06-D3(BJ)": 0.44, "rev-vdW-DF2": 0.4, "RPBE": 0.71, "ωB97M-V": 0.38}, {"member": "OEt", "note": "Its own record lists a doubt.", "r²SCAN+rVV10": 0.99, "HSE06-D3(BJ)": 1.1, "rev-vdW-DF2": 0.95, "RPBE": 1.54, "ωB97M-V": 1.15}], "agreement": {"margin": 0.03, "all methods but CCSD(T) on a cluster and RPBE": {"on_each_member's_sign": {"agree": 3, "disagree": 0}, "on_each_pair's_order": {"agree": 2, "disagree": 0, "too_close_to_tell": 1}}, "all methods": {"on_each_member's_sign": {"agree": 3, "disagree": 0}, "on_each_pair's_order": {"agree": 2, "disagree": 0, "too_close_to_tell": 1}}, "HSE06-D3(BJ) against r²SCAN+rVV10": {"on_each_member's_sign": {"agree": 3, "disagree": 0}, "on_each_pair's_order": {"agree": 2, "disagree": 0, "too_close_to_tell": 1}, "mean_difference": 0.0433, "mean_absolute_difference_as_percent_of_the_mean_size": 8.1, "mean_absolute_difference_in_changes_between_members_as_percent_of_their_mean_size": 21.1}, "rev-vdW-DF2 against r²SCAN+rVV10": {"on_each_member's_sign": {"agree": 3, "disagree": 0}, "on_each_pair's_order": {"agree": 2, "disagree": 0, "too_close_to_tell": 1}, "mean_difference": -0.0433, "mean_absolute_difference_as_percent_of_the_mean_size": 7.0, "mean_absolute_difference_in_changes_between_members_as_percent_of_their_mean_size": 1.8}, "ωB97M-V against r²SCAN+rVV10": {"on_each_member's_sign": {"agree": 3, "disagree": 0}, "on_each_pair's_order": {"agree": 2, "disagree": 0, "too_close_to_tell": 1}, "mean_difference": 0.02, "mean_absolute_difference_as_percent_of_the_mean_size": 14.0, "mean_absolute_difference_in_changes_between_members_as_percent_of_their_mean_size": 40.4}, "RPBE against r²SCAN+rVV10": {"on_each_member's_sign": {"agree": 3, "disagree": 0}, "on_each_pair's_order": {"agree": 2, "disagree": 0, "too_close_to_tell": 1}, "mean_difference": 0.353, "mean_absolute_difference_as_percent_of_the_mean_size": 57.0, "mean_absolute_difference_in_changes_between_members_as_percent_of_their_mean_size": 52.6}, "CCSD(T) on a cluster against r²SCAN+rVV10": {"on_each_member's_sign": {"agree": 2, "disagree": 0}, "on_each_pair's_order": {"agree": 0, "disagree": 0, "too_close_to_tell": 1}, "mean_difference": -0.03, "mean_absolute_difference_as_percent_of_the_mean_size": 6.9, "mean_absolute_difference_in_changes_between_members_as_percent_of_their_mean_size": 66.7}}}, {"quantity": "the saddle's energy from the gas, in eV", "methods_and_checks": [{"for": ["Br", "Cl"], "about": "Plane-wave PAW DFT on slabs in the DFT code, with no zero-point terms. A learned potential proposed the structures, r²SCAN+rVV10 converged them, and any other method is a single point on those. This sort of step missed our check against measurements. Against 4 measured apparent activation energies, of silanes with silica's OH and of water with Al–CH₃, with zero-point terms added, r²SCAN+rVV10 was off by 0.27 eV on average (31% of their mean size), and too low in 2. On the same structures the error was 0.26 eV (30%) in HSE06-D3(BJ), 0.28 eV (33%) in rev-vdW-DF2, 0.48 eV (56%) in RPBE. Of 5 differences over 0.3 eV between those cases, r²SCAN+rVV10 had the right sign in 3, and was off by 0.45 eV (55%) on average. One reference was measured in supercritical CO₂, and one is our slope through two measured rates. No barrier of a metal precursor, or on a nitride, was checked. As a rough test of energies, one molecule's ligand exchanges in r²SCAN+rVV10 released this share of a whole cycle's measured heat, which includes the film's condensation: 72% for Al₂O₃. RPBE has no dispersion term, so can put a state that dispersion binds, as it does a large adsorbed molecule, far too high. The methods' agreement is therefore also counted without it. A value “on a cluster” is a hybrid's on the slab, corrected to the named method on a cluster that is cut from it, and so isn't independent of that hybrid's."}, {"for": ["OEt"], "about": "Plane-wave PAW DFT on slabs in the DFT code, with no zero-point terms. A learned potential proposed the structures, r²SCAN+rVV10 converged them, and any other method is a single point on those. This sort of step missed our check against measurements. Against 4 measured apparent activation energies, of silanes with silica's OH and of water with Al–CH₃, with zero-point terms added, r²SCAN+rVV10 was off by 0.27 eV on average (31% of their mean size), and too low in 2. On the same structures the error was 0.26 eV (30%) in HSE06-D3(BJ), 0.28 eV (33%) in rev-vdW-DF2, 0.48 eV (56%) in RPBE. Of 5 differences over 0.3 eV between those cases, r²SCAN+rVV10 had the right sign in 3, and was off by 0.45 eV (55%) on average. One reference was measured in supercritical CO₂, and one is our slope through two measured rates. No barrier of a metal precursor, or on a nitride, was checked. As a rough test of energies, one molecule's ligand exchanges in r²SCAN+rVV10 released this share of a whole cycle's measured heat, which includes the film's condensation: 72% for Al₂O₃. RPBE has no dispersion term, so can put a state that dispersion binds, as it does a large adsorbed molecule, far too high. The methods' agreement is therefore also counted without it."}], "members": [{"member": "Br", "r²SCAN+rVV10": -0.49, "CCSD(T) on a cluster": -0.42, "HSE06-D3(BJ)": -0.56, "rev-vdW-DF2": -0.39, "RPBE": 0.67, "ωB97M-V": -0.47}, {"member": "Cl", "note": "Its own record lists a doubt.", "r²SCAN+rVV10": -0.32, "CCSD(T) on a cluster": -0.26, "HSE06-D3(BJ)": -0.35, "rev-vdW-DF2": -0.23, "RPBE": 0.71, "ωB97M-V": -0.33}, {"member": "OEt", "note": "Its own record lists a doubt.", "r²SCAN+rVV10": -0.1, "HSE06-D3(BJ)": 0.0, "rev-vdW-DF2": -0.01, "RPBE": 1.54, "ωB97M-V": 0.05}], "agreement": {"margin": 0.03, "all methods but CCSD(T) on a cluster and RPBE": {"on_each_member's_sign": {"agree": 2, "disagree": 1}, "on_each_pair's_order": {"agree": 3, "disagree": 0}}, "all methods": {"on_each_member's_sign": {"agree": 0, "disagree": 3}, "on_each_pair's_order": {"agree": 3, "disagree": 0}}, "HSE06-D3(BJ) against r²SCAN+rVV10": {"on_each_member's_sign": {"agree": 2, "disagree": 0, "too_close_to_tell": 1}, "on_each_pair's_order": {"agree": 3, "disagree": 0}, "mean_difference": 0.0, "mean_absolute_difference_as_percent_of_the_mean_size": 22.0, "mean_absolute_difference_in_changes_between_members_as_percent_of_their_mean_size": 43.6}, "rev-vdW-DF2 against r²SCAN+rVV10": {"on_each_member's_sign": {"agree": 2, "disagree": 0, "too_close_to_tell": 1}, "on_each_pair's_order": {"agree": 3, "disagree": 0}, "mean_difference": 0.0933, "mean_absolute_difference_as_percent_of_the_mean_size": 30.8, "mean_absolute_difference_in_changes_between_members_as_percent_of_their_mean_size": 2.6}, "ωB97M-V against r²SCAN+rVV10": {"on_each_member's_sign": {"agree": 2, "disagree": 1}, "on_each_pair's_order": {"agree": 3, "disagree": 0}, "mean_difference": 0.0533, "mean_absolute_difference_as_percent_of_the_mean_size": 19.8, "mean_absolute_difference_in_changes_between_members_as_percent_of_their_mean_size": 41.0}, "RPBE against r²SCAN+rVV10": {"on_each_member's_sign": {"agree": 0, "disagree": 3}, "on_each_pair's_order": {"agree": 3, "disagree": 0}, "mean_difference": 1.28, "mean_absolute_difference_as_percent_of_the_mean_size": 420.9, "mean_absolute_difference_in_changes_between_members_as_percent_of_their_mean_size": 156.4}, "CCSD(T) on a cluster against r²SCAN+rVV10": {"on_each_member's_sign": {"agree": 2, "disagree": 0}, "on_each_pair's_order": {"agree": 1, "disagree": 0}, "mean_difference": 0.065, "mean_absolute_difference_as_percent_of_the_mean_size": 16.0, "mean_absolute_difference_in_changes_between_members_as_percent_of_their_mean_size": 5.9}}}, {"quantity": "the adsorption energy, in eV", "methods_and_checks": [{"for": ["Br", "Cl"], "about": "Plane-wave PAW DFT on slabs in the DFT code, with no zero-point terms. A learned potential proposed the structures, r²SCAN+rVV10 converged them, and any other method is a single point on those. This sort of step missed our check against measurements. Against 4 measured apparent activation energies, of silanes with silica's OH and of water with Al–CH₃, with zero-point terms added, r²SCAN+rVV10 was off by 0.27 eV on average (31% of their mean size), and too low in 2. On the same structures the error was 0.26 eV (30%) in HSE06-D3(BJ), 0.28 eV (33%) in rev-vdW-DF2, 0.48 eV (56%) in RPBE. Of 5 differences over 0.3 eV between those cases, r²SCAN+rVV10 had the right sign in 3, and was off by 0.45 eV (55%) on average. One reference was measured in supercritical CO₂, and one is our slope through two measured rates. No barrier of a metal precursor, or on a nitride, was checked. As a rough test of energies, one molecule's ligand exchanges in r²SCAN+rVV10 released this share of a whole cycle's measured heat, which includes the film's condensation: 72% for Al₂O₃. RPBE has no dispersion term, so can put a state that dispersion binds, as it does a large adsorbed molecule, far too high. The methods' agreement is therefore also counted without it. A value “on a cluster” is a hybrid's on the slab, corrected to the named method on a cluster that is cut from it, and so isn't independent of that hybrid's."}, {"for": ["OEt"], "about": "Plane-wave PAW DFT on slabs in the DFT code, with no zero-point terms. A learned potential proposed the structures, r²SCAN+rVV10 converged them, and any other method is a single point on those. This sort of step missed our check against measurements. Against 4 measured apparent activation energies, of silanes with silica's OH and of water with Al–CH₃, with zero-point terms added, r²SCAN+rVV10 was off by 0.27 eV on average (31% of their mean size), and too low in 2. On the same structures the error was 0.26 eV (30%) in HSE06-D3(BJ), 0.28 eV (33%) in rev-vdW-DF2, 0.48 eV (56%) in RPBE. Of 5 differences over 0.3 eV between those cases, r²SCAN+rVV10 had the right sign in 3, and was off by 0.45 eV (55%) on average. One reference was measured in supercritical CO₂, and one is our slope through two measured rates. No barrier of a metal precursor, or on a nitride, was checked. As a rough test of energies, one molecule's ligand exchanges in r²SCAN+rVV10 released this share of a whole cycle's measured heat, which includes the film's condensation: 72% for Al₂O₃. RPBE has no dispersion term, so can put a state that dispersion binds, as it does a large adsorbed molecule, far too high. The methods' agreement is therefore also counted without it."}], "members": [{"member": "Br", "r²SCAN+rVV10": -0.81, "CCSD(T) on a cluster": -0.82, "HSE06-D3(BJ)": -0.93, "rev-vdW-DF2": -0.68, "RPBE": 0.15, "ωB97M-V": -0.86}, {"member": "Cl", "note": "Its own record lists a doubt.", "r²SCAN+rVV10": -0.67, "CCSD(T) on a cluster": -0.67, "HSE06-D3(BJ)": -0.74, "rev-vdW-DF2": -0.58, "RPBE": 0.15, "ωB97M-V": -0.71}, {"member": "OEt", "note": "Its own record lists a doubt.", "r²SCAN+rVV10": -1.09, "HSE06-D3(BJ)": -1.1, "rev-vdW-DF2": -0.96, "RPBE": 0.12, "ωB97M-V": -1.1}], "agreement": {"margin": 0.03, "all methods but CCSD(T) on a cluster and RPBE": {"on_each_member's_sign": {"agree": 3, "disagree": 0}, "on_each_pair's_order": {"agree": 3, "disagree": 0}}, "all methods": {"on_each_member's_sign": {"agree": 0, "disagree": 3}, "on_each_pair's_order": {"agree": 0, "disagree": 0, "too_close_to_tell": 3}}, "HSE06-D3(BJ) against r²SCAN+rVV10": {"on_each_member's_sign": {"agree": 3, "disagree": 0}, "on_each_pair's_order": {"agree": 3, "disagree": 0}, "mean_difference": -0.0667, "mean_absolute_difference_as_percent_of_the_mean_size": 7.8, "mean_absolute_difference_in_changes_between_members_as_percent_of_their_mean_size": 26.2}, "rev-vdW-DF2 against r²SCAN+rVV10": {"on_each_member's_sign": {"agree": 3, "disagree": 0}, "on_each_pair's_order": {"agree": 3, "disagree": 0}, "mean_difference": 0.117, "mean_absolute_difference_as_percent_of_the_mean_size": 13.6, "mean_absolute_difference_in_changes_between_members_as_percent_of_their_mean_size": 9.5}, "ωB97M-V against r²SCAN+rVV10": {"on_each_member's_sign": {"agree": 3, "disagree": 0}, "on_each_pair's_order": {"agree": 3, "disagree": 0}, "mean_difference": -0.0333, "mean_absolute_difference_as_percent_of_the_mean_size": 3.9, "mean_absolute_difference_in_changes_between_members_as_percent_of_their_mean_size": 9.5}, "RPBE against r²SCAN+rVV10": {"on_each_member's_sign": {"agree": 0, "disagree": 3}, "on_each_pair's_order": {"agree": 0, "disagree": 0, "too_close_to_tell": 3}, "mean_difference": 0.997, "mean_absolute_difference_as_percent_of_the_mean_size": 116.3, "mean_absolute_difference_in_changes_between_members_as_percent_of_their_mean_size": 92.9}, "CCSD(T) on a cluster against r²SCAN+rVV10": {"on_each_member's_sign": {"agree": 2, "disagree": 0}, "on_each_pair's_order": {"agree": 1, "disagree": 0}, "mean_difference": -0.005, "mean_absolute_difference_as_percent_of_the_mean_size": 0.7, "mean_absolute_difference_in_changes_between_members_as_percent_of_their_mean_size": 7.1}}}, {"quantity": "the reaction energy, in eV", "methods_and_checks": [{"for": ["Br", "Cl"], "about": "Plane-wave PAW DFT on slabs in the DFT code, with no zero-point terms. A learned potential proposed the structures, r²SCAN+rVV10 converged them, and any other method is a single point on those. This sort of step missed our check against measurements. Against 4 measured apparent activation energies, of silanes with silica's OH and of water with Al–CH₃, with zero-point terms added, r²SCAN+rVV10 was off by 0.27 eV on average (31% of their mean size), and too low in 2. On the same structures the error was 0.26 eV (30%) in HSE06-D3(BJ), 0.28 eV (33%) in rev-vdW-DF2, 0.48 eV (56%) in RPBE. Of 5 differences over 0.3 eV between those cases, r²SCAN+rVV10 had the right sign in 3, and was off by 0.45 eV (55%) on average. One reference was measured in supercritical CO₂, and one is our slope through two measured rates. No barrier of a metal precursor, or on a nitride, was checked. As a rough test of energies, one molecule's ligand exchanges in r²SCAN+rVV10 released this share of a whole cycle's measured heat, which includes the film's condensation: 72% for Al₂O₃. RPBE has no dispersion term, so can put a state that dispersion binds, as it does a large adsorbed molecule, far too high. The methods' agreement is therefore also counted without it. A value “on a cluster” is a hybrid's on the slab, corrected to the named method on a cluster that is cut from it, and so isn't independent of that hybrid's."}, {"for": ["OEt"], "about": "Plane-wave PAW DFT on slabs in the DFT code, with no zero-point terms. A learned potential proposed the structures, r²SCAN+rVV10 converged them, and any other method is a single point on those. This sort of step missed our check against measurements. Against 4 measured apparent activation energies, of silanes with silica's OH and of water with Al–CH₃, with zero-point terms added, r²SCAN+rVV10 was off by 0.27 eV on average (31% of their mean size), and too low in 2. On the same structures the error was 0.26 eV (30%) in HSE06-D3(BJ), 0.28 eV (33%) in rev-vdW-DF2, 0.48 eV (56%) in RPBE. Of 5 differences over 0.3 eV between those cases, r²SCAN+rVV10 had the right sign in 3, and was off by 0.45 eV (55%) on average. One reference was measured in supercritical CO₂, and one is our slope through two measured rates. No barrier of a metal precursor, or on a nitride, was checked. As a rough test of energies, one molecule's ligand exchanges in r²SCAN+rVV10 released this share of a whole cycle's measured heat, which includes the film's condensation: 72% for Al₂O₃. RPBE has no dispersion term, so can put a state that dispersion binds, as it does a large adsorbed molecule, far too high. The methods' agreement is therefore also counted without it."}], "members": [{"member": "Br", "r²SCAN+rVV10": -0.8, "HSE06-D3(BJ)": -0.85, "rev-vdW-DF2": -0.74, "RPBE": -0.3, "ωB97M-V": -0.87}, {"member": "Cl", "note": "Its own record lists a doubt. In RPBE another of its products lies lower.", "r²SCAN+rVV10": -0.67, "HSE06-D3(BJ)": -0.71, "rev-vdW-DF2": -0.62, "RPBE": -0.24, "ωB97M-V": -0.73}, {"member": "OEt", "note": "Its own record lists a doubt. In RPBE another of its products lies lower.", "r²SCAN+rVV10": -0.51, "HSE06-D3(BJ)": -0.56, "rev-vdW-DF2": -0.45, "RPBE": 0.15, "ωB97M-V": -0.53}], "agreement": {"margin": 0.03, "all methods but RPBE": {"on_each_member's_sign": {"agree": 3, "disagree": 0}, "on_each_pair's_order": {"agree": 3, "disagree": 0}}, "all methods": {"on_each_member's_sign": {"agree": 2, "disagree": 1}, "on_each_pair's_order": {"agree": 3, "disagree": 0}}, "HSE06-D3(BJ) against r²SCAN+rVV10": {"on_each_member's_sign": {"agree": 3, "disagree": 0}, "on_each_pair's_order": {"agree": 3, "disagree": 0}, "mean_difference": -0.0467, "mean_absolute_difference_as_percent_of_the_mean_size": 7.1, "mean_absolute_difference_in_changes_between_members_as_percent_of_their_mean_size": 3.4}, "rev-vdW-DF2 against r²SCAN+rVV10": {"on_each_member's_sign": {"agree": 3, "disagree": 0}, "on_each_pair's_order": {"agree": 3, "disagree": 0}, "mean_difference": 0.0567, "mean_absolute_difference_as_percent_of_the_mean_size": 8.6, "mean_absolute_difference_in_changes_between_members_as_percent_of_their_mean_size": 3.4}, "ωB97M-V against r²SCAN+rVV10": {"on_each_member's_sign": {"agree": 3, "disagree": 0}, "on_each_pair's_order": {"agree": 3, "disagree": 0}, "mean_difference": -0.05, "mean_absolute_difference_as_percent_of_the_mean_size": 7.6, "mean_absolute_difference_in_changes_between_members_as_percent_of_their_mean_size": 17.2}, "RPBE against r²SCAN+rVV10": {"on_each_member's_sign": {"agree": 2, "disagree": 1}, "on_each_pair's_order": {"agree": 3, "disagree": 0}, "mean_difference": 0.53, "mean_absolute_difference_as_percent_of_the_mean_size": 80.3, "mean_absolute_difference_in_changes_between_members_as_percent_of_their_mean_size": 79.3}}}]}